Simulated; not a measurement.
{"formula": "CrNi2Ru", "space_group": "Pmmn", "property": "magnetic moments under pressure", "method": {"name": "r²SCAN, from cells of slightly less and more volume with the shape and atoms relaxed, at 0 K", "program": "dft", "known_error": "In our tests of r²SCAN on three strongly magnetic metals, the net moment's fall with pressure was within 12% of the measured one in two of them, but three times too small in YFe₂, and in 29 crystals whose d ln m/d ln V was 1 or more, another meta-GGA found no magnetic order in half, and typically differed by a factor of two in the rest."}, "notes": ["The remaining notes are on the crystal's structure and ground state.", "r²SCAN puts the magnetic metals Cr, Fe and Co too low in energy beside many of their compounds, so one that has been made can seem unstable, most of all where that element is among its competing phases.", "r²SCAN can give a metal moments that are too large, or that the real one lacks, and can choose the wrong order."], "caution": "The crystal's structure or ground state is in some doubt; see the notes after the results.", "structure": {"origin_choice": 2, "cell": {"a": 4.136, "b": 5.085, "c": 4.478}, "sites": [["Cr", "2a", 0.25, 0.25, 0.1636], ["Ni", "4e", 0.25, 0.498, 0.6549], ["Ru", "2b", 0.25, 0.75, 0.1641]], "relaxed_in": "r²SCAN", "starting_structure": "a calculated one from the Alexandria database"}, "values": {"log_moment_slope_with_log_volume": 3.1, "hydrostatic_bulk_modulus_GPa": 202}, "ground_state": {"method": "r²SCAN", "program": "dft", "energy_above_hull_meV_per_atom": 54, "magnetic_order": "antiferromagnetic"}, "notes_on_the_results": {"notes": ["With 2% less and more volume (steps of 0.02 in ln V), and the shape and atoms relaxed, in the same magnetic order, the pressure changes by +4.25 and −3.83 GPa, which is a bulk modulus of 202 GPa. Each 1% of volume changes a by 0.35%, b by 0.35% and c by 0.30%.", "The integral of the spin density's size, which is 0.98 μB per atom, changes by −6.17% when squeezed and by +6.22% when stretched, so d ln m/d ln V is 3.10.", "The remaining notes are on the crystal's structure and ground state.", "The ground state leaves out spin–orbit coupling, which is strong on Ru, and can change or remove the moments, and with them the order and any gap."]}, "run_times": {"this_property": ["r²SCAN relaxation in a fixed cell, 8 runs (16 atoms, 448 k-points, spin-polarised): from 17 s to 69 s (both of those: 2 steps) on 16 vCPUs, summing to 4.9 min."]}}